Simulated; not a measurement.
{"formula": "Tm5Si2Sb2", "space_group": "Cmce", "property": "Mössbauer parameters", "of": {"nucleus": "121Sb"}, "method": {"name": "r²SCAN", "program": "our DFT code", "known_error": "In our tests its isomer shifts missed 16 measured ones by 0.5 mm/s on average, and its quadrupole couplings missed 83 measured ones of various elements, three of them Sb's, by 10% in the median."}, "notes": ["The parameters are for atoms at rest. Velocities are for the γ ray of 37.13 keV. The coupling is eQVzz, for the ground level's tabulated quadrupole moment Q of −543 mb (Stone, IAEA, INDC(NDS)-0833, 2021).", "The isomer shift is against InSb, from the density at the nucleus by a straight line that is fitted to the measured shifts of 16 sites. In our tests that line put InSb itself at +0.47 mm/s, and not at zero. How well it ranks similar crystals hasn't been tested. Any hyperfine field from the 4f moments of Tm is left out.", "Spin–orbit coupling is left out, which can move the gradients at and beside Sb. In our tests it moved some heavy elements' by next to nothing, and Bi's in Bi₂Se₃ by over half.", "The remaining notes are on the crystal's structure and ground state.", "Tm is calculated as trivalent, with its 4f electrons held in the core, so their moment and levels are left out. Its PAW file is pslibrary's, regenerated with an added f projector that was set by agreement with VASP.", "The ground state's values with spin–orbit coupling are our DFT code's without it, plus the changes that VASP finds in r²SCAN, since our DFT code can't add it with our PAW files that hold 4f electrons in the core."], "values": {"sites": {"Sb": {"isomer_shift_mm_per_s": 1.51, "quadrupole_coupling_mm_per_s": 1.3, "Vzz_1e21_V_per_m2": -2.96, "asymmetry": 0.74, "Vzz_axis": "along a (towards a neighbouring Tm)"}}}, "structure": {"cell": {"a": 14.833, "b": 7.727, "c": 7.749}, "sites": [["Tm", "4a", 0, 0, 0], ["Tm", "16g", 0.1249, 0.1641, 0.336], ["Si", "8f", 0, 0.1349, 0.6338], ["Sb", "8d", 0.2051, 0, 0]], "relaxed_in": "r²SCAN", "starting_structure": "a measured one from the Crystallography Open Database"}, "ground_state": {"method": "r²SCAN", "program": "our DFT code", "energy_above_hull_meV_per_atom": 0, "magnetic_order_without_4f_moments": "none"}, "notes_on_the_results": {"notes": ["By Löwdin's projections, Sb's valence shell holds 1.50 s and 3.92 p electrons, of which the p orbital along the axis of Vzz holds 1.31 electrons, and the two across it 1.30 each on average. These counts move charge from anions to cations, so they compare only between sites with like neighbours, and to about 0.03 electron. In our tests an imbalance of under 0.2 electron followed the gradient poorly. In a few test crystals an s electron was worth about −19 mm/s of shift, and a p electron +1."]}, "run_times": {"this_property": ["Our DFT code, r²SCAN single point with electric field gradients, 2 runs (18 atoms): 15 s (200 k-points) and 32 s (560 k-points) on 16 vCPUs (AMD EPYC).", "Our DFT code, r²SCAN single point (18 atoms, 200 k-points): 24 s on 16 vCPUs (AMD EPYC).", "Together these used 19 vCPU-minutes."]}}